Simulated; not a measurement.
{"property": "capture of carriers at a defect's level", "host": "α-quartz SiO₂", "formula": "SiO2", "space_group": "P3_221", "defect": "Mg on a site of Si next to N on a site of O", "symbol": "Mg_Si–N_O", "level": "(+2/+1)", "series": ["Capture at the levels of Mg_Si–N_O in α-quartz SiO₂", "Capture at the (+2/+1) level of Mg_Si in α-quartz SiO₂, alone and with a neighbouring defect", "Capture at the (+2/+1) level of N_O in α-quartz SiO₂, alone and with a neighbouring defect"], "method": "Every value is calculated by DFT, and not measured, in our plane-wave PAW DFT code. Each is under its method's name: the screened hybrid HSE06; DD-r²SCAN, which is r²SCAN with a share of 1/ε∞ = 0.417 of unscreened exact exchange; the middle-range hybrid HISS; or plain r²SCAN, whose gap is too narrow. The cell has 144 sites, on r²SCAN's lattice, with one mean-value k-point and smooth cutoffs centred on 510 eV (HSE06 and HISS) and 540 eV (DD-r²SCAN and r²SCAN). Each charge's start came from a search of many sites, shapes and spins in r²SCAN and HSE06, on an earlier build. HSE06 relaxed those starts. To find two states that a downhill path joins, one charge's structure is then given the other charge and relaxed. Each method relaxed both states at those spins, and followed each along the line through the minima, with closed shells kept unpolarised. Lower electronic states were searched for at both minima's structures, and not at the other points. The points take a looser SCF tolerance than the default, which moved a test's energy by under 0.2 meV. Where the carrier leaves its orbital on the defect, the difference of the two curves is extended as a straight line. Levels have Kumagai and Oba's correction (Phys. Rev. B 89, 195205), and count from that method's own band edges. The ions beyond the cell are added, as a second vibration that a point charge displaces, to the relaxation energies, Huang–Rhys factors, light, barriers and cross-sections. Cross-sections follow Alkauskas, Yan and Van de Walle (Phys. Rev. B 90, 075202), on each method's anharmonic curves. All take HSE06's electron–phonon coupling with the bands within 26 meV of the edge, uncorrected for the cell's charge, and a point charge's Sommerfeld factor at HSE06's harmonic mean mass. That analysis is by our own code. There is no spin–orbit coupling, dispersion term, vibrational entropy or narrowing of the gap by vibrations.", "lab_check": {"result": "This kind missed most of the marks that were set before it was compared with measurements. Only its levels passed. The figures are HSE06's, mostly for Si, Ge and GaN, and no gate oxide or silicon nitride was checked.", "levels": "Passed in HSE06 and DD-r²SCAN, and missed in the other two. 55 of 57 were found, and missed by 0.13 eV on average (10% of the gap), and by up to 0.67. DD-r²SCAN's missed by 0.13, HISS's by 0.18 and r²SCAN's by 0.28. Differences within a host missed by 0.14 eV, which is 90% of their mean size, though those over 0.2 eV had the right sign in 93% of pairs. The only three in oxides (Ga₂O₃ and ZnO) were all about 0.4 eV too shallow (34 to 71% of their depth). HSE06's gaps of GaN and AlN are 8% too narrow, and the other hybrids' 5 to 16% too wide. Oxides' gaps may be further off.", "relaxation_energies": "Missed. 20 were too large by 0.17 eV on average (53% of the measured mean), as an offset and not a factor, and the other hybrids' were larger still. In GaN about 0.07 eV of that comes from how the measured ones are defined. Changes within a host were good to 28%, and those over 0.1 eV had the right sign in 96% of pairs. Ten phonon energies were 37% too low, largely as they leave out the ions beyond the cell.", "light": "Missed. All 16 energies were too low, by 0.45 eV on average (17%; DD-r²SCAN's missed by 12% and HISS's by 11%) and by up to 1.3 in ZnO, though changes over 0.2 eV within a host all had the right sign. Ten widths in GaN were within 11% on average, but their order was unreliable.", "cross_sections": "Missed badly. 30 of 44 got a value. The 16 that release under three times their relaxation energy were off by a median factor of 10, and by up to 10⁵. The other 14 were off by a median factor of about 6,000, and by up to 10¹⁰ or more, nearly all too low, as were all 7 at attractive centres.", "barriers": "Missed. The cross-sections' own had a value for only 11, which missed by 0.02 eV on average, or as much as their size. Of the 16 classical barriers on the curves, 8 were under 0.1 eV, and the rest were 0.12 to 2.3 eV. So a high barrier or a small cross-section here doesn't show that the real capture is slow."}, "known_error": "A random sample, of 69 levels of 25 defects, was repeated in HSE06 in a cell about twice as large, at one k-point. In gaps over 2 eV the levels moved by 0.3% of the gap on average, the relaxation energies by 1.5% of their mean and the barriers by 5% of theirs. In narrower gaps those were 1.3%, 7% and 27%, the last mostly in a few cases. Cross-sections typically moved under twofold, but at worst by over 10⁵ (in Ge). By the later, fuller set of those repeats, about one in nine distances between the minima, and one in seven Huang–Rhys factors, moved by 10% or more. Searching 26 crossings in all coordinates changed their barriers by about 20% of their mean, and lowered 5 by over 0.1 eV. In a small cell, VASP's HSE06 repeated 172 sums of the two relaxation energies to 0.3% of their mean in the wider gaps, and to 0.5% in the narrower. In one more it ended in another electronic state, and was 55% higher. A barrier that rests on an extended curve is rough. Searching 61 defects again, with three times the random moves, found a lower state at 7 of their 183 stable charges (4%).", "definitions": "Q is the mass-weighted distance along the straight line from the higher charge's minimum (x = 0) to the lower's (x = 1). A charge's relaxation energy is its energy at the other's structure above its own minimum. Its phonon energy is from the cell's curvature along Q about that minimum, and its Huang–Rhys factor counts the phonons in its relaxation. A barrier on the curves is the least classical energy at which the two states meet, with the carrier at its band's edge. Tunnelling or a crossing off the line can make a real activation energy far lower, and a repulsive centre's field adds to it. Marcus's is (released − λ)²/4λ, for the mean relaxation energy λ, where the two are within twofold. A capture is inverted if it releases more than the final charge's relaxation energy. Light's energies are vertical ones, between the level and that band's edge. They're given where they lie in the gap and both charges keep the carrier on the defect, and don't show that it glows. A width is at half height, for a Gaussian. It takes one vibration along the line for all those in the cell, and so is narrower than they would give wherever soft and stiff ones both take part. A cross-section is for direct capture by many phonons alone, into one final structure, and is the coefficient over √(3kT/m), with the density-of-states mass. It leaves out capture through excited or hydrogen-like states, other vibrations, Auger capture and light, so a real one can be far larger. The carrier is taken to be in its band, though many oxides trap holes by themselves. A host's atom between the sites, with an empty site beside it, has sometimes just swung aside by about 1 Å, with its bonds whole. A small v is a vacancy.", "notes_with_values_in_HSE06_unless_they_name_another_method": ["Some of these results are doubtful; see the notes after them."], "band_gap_eV": {"HSE06": 7.82, "DD-r²SCAN": 10.58, "HISS": 8.97, "r²SCAN": 6.61}, "level_above_valence_band_eV": {"HSE06": 1.98, "DD-r²SCAN": 3.52, "HISS": 2.57, "r²SCAN": 1.01}, "distance_between_the_minima_u½Å": {"HSE06": 9.66, "DD-r²SCAN": 10.4, "HISS": 10.04, "r²SCAN": 9.21}, "longest_move_of_an_atom_Å": {"HSE06": 1.18, "DD-r²SCAN": 1.27, "HISS": 1.24, "r²SCAN": 1.08}, "part_of_each_relaxation_energy_from_ions_beyond_the_cell_eV": 0.33, "states": [{"charge": 2, "net_spin_μB": 1, "structure_in_HSE06": "One Mg lies between the sites, with 4 O at 1.82 to 2.14 Å. One N lies between the sites, with 2 O at 1.30 to 1.47 Å. A 2-fold site of O is empty, 3.33 Å from the Mg and 1.59 Å from the N. A 4-fold site of Si is empty, 2.08 Å from the Mg and 1.06 Å from the N. The two empty sites are 1.62 Å apart. Those two atoms are 2.88 Å apart.", "relaxation_is_a_rough_one_from_an_extended_curve_in": "r²SCAN", "relaxation_energy_eV": {"HSE06": 2.61, "DD-r²SCAN": 3.01, "HISS": 3.07, "r²SCAN": 2.08}, "phonon_energy_meV": {"HSE06": 38, "DD-r²SCAN": 42, "HISS": 45, "r²SCAN": 27}, "Huang_Rhys_factor": {"HSE06": 62.0, "DD-r²SCAN": 66.0, "HISS": 64.0, "r²SCAN": 68.0}}, {"charge": 1, "net_spin_μB": 2, "structure_in_HSE06": "One Mg lies between the sites, with 4 O at 1.84 to 2.19 Å. One N lies 0.90 Å from a 2-fold site of O, with 1 O at 1.24 Å and 1 Si at 1.94 Å. A 4-fold site of Si is empty, 2.10 Å from the Mg and 1.45 Å from the N. Those two atoms are 3.48 Å apart.", "relaxation_energy_eV": {"HSE06": 4.15, "DD-r²SCAN": 4.47, "HISS": 4.51, "r²SCAN": 3.92}, "phonon_energy_meV": {"HSE06": 40, "DD-r²SCAN": 37, "HISS": 39, "r²SCAN": 40}, "Huang_Rhys_factor": {"HSE06": 99.0, "DD-r²SCAN": 110.0, "HISS": 110.0, "r²SCAN": 93.0}}], "electron_capture": {"reaction": "Mg_Si–N_O(+2) + e⁻ → Mg_Si–N_O(+1)", "centre": "attractive", "energy_released_eV": {"HSE06": 5.84, "DD-r²SCAN": 7.06, "HISS": 6.41, "r²SCAN": 5.59}, "barrier_rests_on_an_extended_curve_in": "HSE06, DD-r²SCAN, HISS and r²SCAN", "barrier_on_the_curves_eV": {"HSE06": "0.2 to 1.7, by where the extension begins", "r²SCAN": "0.4 to 0.6, by where the extension begins"}, "Marcus's_barrier_eV": {"HSE06": 0.45, "DD-r²SCAN": 0.74, "HISS": 0.45, "r²SCAN": 0.56}, "emitted_light_eV": {"HSE06": 1.69, "DD-r²SCAN": 2.6, "HISS": 1.9, "r²SCAN": 1.67}, "absorbed_light_that_frees_the_carrier_eV": {"DD-r²SCAN": 10.08}, "doubts_on_the_cross_section": "An attractive centre often captures much faster through its hydrogen-like states. A value over 8.7e-14 cm² passes what s-wave scattering allows at 300 K, so it only shows that the capture is very fast.", "direct_multiphonon_cross_section_at_300_K_cm²": {"DD-r²SCAN": 1.1e-14, "HISS": 3.6e-13}, "its_range_among_the_hybrids_in_decades": 1.5, "in_HSE06": {"coupling_eV_per_u½Å": 0.046, "coupling_taken_at": "Mg_Si–N_O(+1)", "Sommerfeld_factor_at_300_K": 51.0}}, "hole_capture": {"reaction": "Mg_Si–N_O(+1) + h⁺ → Mg_Si–N_O(+2)", "centre": "repulsive", "energy_released_eV": {"HSE06": 1.98, "DD-r²SCAN": 3.52, "HISS": 2.57, "r²SCAN": 1.01}, "Marcus's_barrier_eV": {"HSE06": 0.14, "DD-r²SCAN": 0.0, "HISS": 0.1, "r²SCAN": 0.33}, "emitted_light_eV": {"DD-r²SCAN": 0.5}, "absorbed_light_that_frees_the_carrier_eV": {"HSE06": 6.13, "DD-r²SCAN": 7.98, "HISS": 7.07, "r²SCAN": 4.94}, "doubts_on_the_cross_section": "In HSE06, DD-r²SCAN, HISS and r²SCAN the curves cross close to the minimum at which the coupling was taken, where a coupling that is linear in the move vanishes, so the cross-section may be off tenfold or more, mostly by being too small. A point charge overstates the repulsion of so heavy or weakly screened a carrier.", "direct_multiphonon_cross_section_at_300_K_cm²": {"HSE06": "under 1e-24", "DD-r²SCAN": "under 1e-24", "HISS": "under 1e-24", "r²SCAN": "under 1e-24"}, "in_HSE06": {"coupling_eV_per_u½Å": 0.016, "coupling_taken_at": "Mg_Si–N_O(+1)", "Sommerfeld_factor_at_300_K": 4.2e-10}}, "agreement_between_methods": {"the_level_lies": {"in the gap's lower half": "HSE06, DD-r²SCAN, HISS and r²SCAN"}, "the_lower_barrier_on_the_curves_is": {"the hole's": "DD-r²SCAN", "neither, within 0.05 eV or both too high": "HISS"}, "the_electron's_capture_is": {"inverted": "HSE06, DD-r²SCAN, HISS and r²SCAN"}, "the_hole's_capture_is": {"not inverted": "HSE06, HISS and r²SCAN", "inverted": "DD-r²SCAN"}, "range_of_λ_among_the_hybrids_as_percent_of_its_mean": 11}, "atoms_in_HSE06": {"orbital_that_takes_the_carrier": "By Löwdin's projections at x = 0.5 and one k-point, which can make like atoms differ, it has 49% on N1 (mostly p), 22% on O2 (mostly p), 16% on O1 (mostly p) and 5% on Si1 (mostly p), and 0% on the half of the atoms that is furthest from the defect.", "bonds_and_near_distances_that_change_most_Å_from_+2_to_+1": ["Si1–N1 3.697 → 1.938", "O2–N1 1.468 → 2.865", "O2–Mg1 2.006 → 1.839", "Si2–O1 1.692 → 1.839", "O2–Si3 1.700 → 1.569", "O4–Mg1 2.087 → 2.191"], "columns": "atom | place at x = 0, in Å from the defect's middle | move to x = 1, in Å | moments at x = 0 and 1, in μB | Bader charges likewise", "nearest_atoms": ["Mg1 | 1.02 1.67 0.47 | -0.01 0.03 -0.16 | 0.01 0.00 | 1.77 1.76", "N1 | -1.01 -0.31 -0.02 | 0.47 -1.08 -0.11 | 0.69 1.24 | 0.39 -0.10", "O1 | -1.12 -0.48 1.27 | 0.17 -0.72 -0.24 | 0.16 0.51 | -0.94 -0.76", "O2 | -0.77 1.12 -0.24 | 0.05 0.35 -0.01 | 0.07 0.01 | -1.15 -1.65", "O3 | 1.70 0.04 0.90 | 0.01 0.07 0.01 | 0.01 0.01 | -1.66 -1.66", "O4 | 1.29 3.52 1.40 | 0.01 0.06 -0.01 | 0.00 0.00 | -1.69 -1.69", "Si1 | 1.31 -2.70 -1.62 | -0.51 0.35 0.47 | 0.00 0.09 | 3.29 3.31", "O5 | 1.91 -1.65 -2.58 | -0.33 0.24 0.42 | 0.00 0.00 | -1.66 -1.67", "Si2 | -2.58 -0.34 2.10 | 0.18 -0.25 -0.13 | 0.03 0.04 | 3.34 3.33", "O6 | 0.11 -3.56 -2.12 | -0.11 0.12 0.12 | 0.00 0.01 | -1.65 -1.67", "O7 | 1.95 -2.99 -0.24 | -0.20 0.01 0.18 | 0.00 0.02 | -1.64 -1.66", "Si3 | -1.64 1.88 -1.49 | 0.06 0.10 0.03 | 0.01 0.00 | 3.34 3.33", "O8 | -2.49 3.03 -0.79 | -0.04 0.18 -0.18 | 0.00 0.00 | -1.67 -1.68"]}, "curves_in_HSE06": {"columns": "x | Q in u½Å | the cell's energy in eV above its own minimum, of Mg_Si–N_O(+2) | of Mg_Si–N_O(+1). Brackets mark a point that the curve leaves out, as one charge's electrons are changing their state there or before it, and a dash one that wasn't obtained.", "points": ["-0.30 | -2.87 | 2.667 | –", "-0.24 | -2.32 | 1.459 | –", "-0.18 | -1.70 | 0.633 | (4.560)", "-0.13 | -1.27 | 0.307 | (4.261)", "0.00 | 0.00 | 0.000 | (3.818)", "0.10 | 0.97 | 0.092 | (3.467)", "0.20 | 1.93 | 0.295 | 2.879", "0.30 | 2.90 | 0.548 | 2.252", "0.40 | 3.86 | 0.826 | 1.708", "0.50 | 4.83 | 1.109 | 1.267", "0.60 | 5.80 | 1.382 | 0.904", "0.70 | 6.76 | 1.634 | 0.592", "0.80 | 7.73 | 1.859 | 0.320", "0.90 | 8.69 | 2.064 | 0.101", "1.00 | 9.66 | 2.273 | 0.000", "1.13 | 10.88 | (2.780) | 0.298", "1.17 | 11.32 | (3.152) | 0.634", "1.24 | 11.93 | – | 1.462", "1.29 | 12.47 | – | 2.674"]}, "host_crystal": {"primitive_cell_Å": ["4.9192 0.0000 0.0000", "-2.4596 4.2602 0.0000", "0.0000 0.0000 5.4160"], "supercell_matrix": [[-2, 1, 0], [-2, -3, 0], [2, 1, 2]], "nearest_image_Å": 13, "means_over_directions_in_r²SCAN": {"optical_permittivity": 2.4, "static_permittivity": 4.5, "mean_longitudinal_optical_phonon_meV": 124}, "masses_of_one_band_and_valley_in_HSE06": {"electron": {"density_of_states": 0.49, "harmonic_mean": 0.49}, "hole": {"density_of_states": 4.2, "harmonic_mean": 3.0}}}, "notes_on_the_results": {"notes_with_values_in_HSE06_unless_they_name_another_method": ["In Mg_Si–N_O(+2), Mg has left its site.", "In Mg_Si–N_O(+2), N has left its site.", "In Mg_Si–N_O(+1), Mg has left its site.", "At the other charge's structure Mg_Si–N_O(+1) has a lower electronic state than the one whose values are given: by 0.89 eV in HSE06 (net spin 0 μB), 0.94 eV in HISS (net spin 0 μB) and 0.77 eV in r²SCAN (net spin 0 μB).", "In HSE06 and r²SCAN the range of the electron's barrier includes an extension from a point at which two orbitals seem to mix, which tends to be too high.", "In HSE06, DD-r²SCAN and HISS the carrier changes its orbital on the defect between the minima. The curves keep to one orbital, so barriers beyond that change are less sure.", "In HSE06, DD-r²SCAN, HISS and r²SCAN an atom moves by over 0.6 Å, so one straight vibration describes the change only roughly.", "In r²SCAN the curves leave out one or more points at or between the minima, from where the energy or slope breaks from their trend, so barriers beyond that are less sure.", "A level that involves a strongly relaxed state can depend on the cell. "]}, "run_times": ["HSE06 relaxation and search for lower electronic states in our DFT code, 3 runs (144 atoms): 21 to 30 s each on one H100.", "HSE06 in our DFT code: both charges' relaxations, the points of both curves, and the searches for lower electronic states (144 atoms): 210 s on one H100.", "HSE06 relaxation of the perfect supercell, and band edges in the primitive cell, in our DFT code (144 atoms): 15 s on one H200.", "HSE06 electron–phonon couplings with the band edges in our DFT code (144 atoms): 140 s on one H100.", "DD-r²SCAN in our DFT code: both charges' relaxations, the points of both curves, and the searches for lower electronic states (144 atoms): 360 s on one H100.", "DD-r²SCAN relaxation of the perfect supercell, and band edges in the primitive cell, in our DFT code (144 atoms): 14 s on one H200.", "HISS in our DFT code: both charges' relaxations, the points of both curves, and the searches for lower electronic states (144 atoms): 306 s on one H100.", "HISS relaxation of the perfect supercell, and band edges in the primitive cell, in our DFT code (144 atoms): 24 s on one H200.", "r²SCAN in our DFT code: both charges' relaxations, the points of both curves, and the searches for lower electronic states (144 atoms): 960 s on 32 vCPUs (Intel Xeon 6975P-C).", "r²SCAN relaxation of the perfect supercell, and band edges in the primitive cell, in our DFT code (144 atoms): 10 s on 32 vCPUs (AMD EPYC)."]}